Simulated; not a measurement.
{"formula": "Sc3SbS", "space_group": "C2/c", "property": "plasma frequency and Fermi velocity", "method": {"name": "r²SCAN", "program": "The DFT code and BoltzTraP2 26.3.1", "known_error": "In our tests on 28 metals, its plasma frequencies missed the measured ones by 13% in the median and were mostly too high, most of all in the magnets Fe and FeSn, at 1.7 and 2.6 times the measured."}, "notes": ["BoltzTraP2 interpolated the bands from 996 irreducible k-points. The sums over the Fermi surface are at 300 K, without spin–orbit coupling. The plasma frequency is Drude's, unscreened. All electrons are taken to have one mean free path λ, which isn't calculated. Correlations that make electrons heavier are left out."], "values": {"plasma_frequency_eV": 1.78, "rms_fermi_velocity_1e5_m_per_s": 1.91, "resistivity_times_mean_free_path_1e-16_ohm_m2": 31.6, "lowest_plasma_frequency_eV": 1.56, "highest_plasma_frequency_eV": 2.02, "resistivity_times_mean_free_path_along_best_axis_1e-16_ohm_m2": 25.4, "resistivity_times_mean_free_path_along_worst_axis_1e-16_ohm_m2": 39.3}, "structure": {"cell": {"a": 11.005, "b": 13.105, "c": 6.112, "beta": 97.4}, "sites": [["Sc", "8f", 0.1009, 0.1436, 0.0412], ["Sc", "8f", 0.1301, 0.2956, 0.6264], ["Sc", "8f", 0.135, 0.428, 0.1156], ["Sb", "8f", 0.1684, 0.0814, 0.52], ["S", "4e", 0, 0.2902, 0.25], ["S", "4e", 0, 0.5632, 0.25]], "relaxed_in": "r²SCAN", "starting_structure": "a calculated one from the Alexandria database"}, "ground_state": {"method": "r²SCAN", "program": "dft", "energy_above_hull_meV_per_atom": 117, "magnetic_order": "none"}, "notes_on_the_results": {"notes": ["The plasma frequency is 2.02 eV at 3° from c, 1.73 at 3° from the normal to the bc plane and 1.56 along b, with a root mean square of 1.78. On their own k-mesh, these sums have 0.72 states per eV and atom at the Fermi level.", "The resistivity times λ is 25.4 × 10⁻¹⁶ Ω m² at 3° from c, 33.1 at 3° from the normal to the bc plane and 39.3 along b, with a harmonic mean of 31.6."]}, "run_times": {"this_property": ["r²SCAN single point with band energies, 7 runs (20 atoms, 120 k-points): from 24 s (bands at 60 k-points) to 1.8 min (bands at 996 k-points) on 16 vCPUs (AMD EPYC), summing to 6.3 min.", "BoltzTraP2, band interpolation and Boltzmann transport, 4 runs (20 atoms, 8 bands): from 3 s (60 irreducible k-points) to 5 s (996 irreducible k-points) on 4 vCPUs (AMD EPYC), summing to 15 s.", "Together these used 1.7 vCPU-hours."]}}